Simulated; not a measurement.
{"formula": "La2MgNi2", "space_group": "Cmmm", "property": "electric field gradients and quadrupole couplings", "method": {"name": "r²SCAN", "program": "our DFT code", "known_error": "In our tests on 74 crystals, 83 quadrupole couplings of various elements lay typically 10% from the measured ones, and within 25% four times in five, though small ones can be far off."}, "notes": ["The gradients are for atoms at rest. Vzz is the tensor's principal value of largest size. A coupling is the size of eQVzz/h, for the isotope's tabulated quadrupole moment Q (Stone, IAEA, INDC(NDS)-0833, 2021).", "The gradient at Ni is less sure than the known error says. In our repeats of gradients over 0.3 × 10²¹ V/m² that passed our other checks, our DFT code's and VASP's sizes differed by over a quarter at 17 of 48 sites of Ni and 12 of 44 of Ir, against 4% of all others."], "caution": "Some of these results are doubtful; see the notes after them.", "structure": {"cell": {"a": 4.009, "b": 15.145, "c": 3.883}, "sites": [["La", "4i", 0, 0.1409, 0], ["Mg", "2c", 0.5, 0, 0.5], ["Ni", "4j", 0, 0.298, 0.5]], "relaxed_in": "r²SCAN", "starting_structure": "a calculated one from the Alexandria database"}, "values": {"sites": {"La": {"Vzz_1e21_V_per_m2": 1.65, "asymmetry": 0.87, "Vzz_axis": "along a", "isotope": "139La", "quadrupole_coupling_size_MHz": 8.23, "highest_NQR_line_MHz": 1.62}, "Mg": {"Vzz_1e21_V_per_m2": -0.95, "asymmetry": 0.34, "isotope": "25Mg", "quadrupole_coupling_size_MHz": 4.55, "highest_NQR_line_MHz": 1.34}, "Ni": {"Vzz_1e21_V_per_m2": 4.88, "asymmetry": 0.36, "isotope": "61Ni", "quadrupole_coupling_size_MHz": 19.1, "highest_NQR_line_MHz": 9.75}}}, "ground_state": {"method": "r²SCAN", "program": "our DFT code", "energy_above_hull_meV_per_atom": 0, "magnetic_order": "none"}, "notes_on_the_results": {"notes": ["At Mg and Ni, a coarser mesh of k-points may change the gradient by up to a quarter, or by 0.04 × 10²¹ V/m² where it is small.", "Where the asymmetry is near 1, Vzz's sign and axis say little."]}, "run_times": {"this_property": ["Our DFT code, r²SCAN single point with electric field gradients (5 atoms, 3,234 k-points): 30 s on 16 vCPUs (Intel Xeon).", "Our DFT code, r²SCAN single point with electric field gradients (5 atoms, 1,584 k-points): 59 s on 4 vCPUs (Intel Xeon).", "Together these used 12 vCPU-minutes."]}}